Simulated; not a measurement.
{"formula": "Cd2Zn2Te3Se", "space_group": "C2", "property": "phonon spectrum", "method": {"name": "harmonic phonons by finite displacements in r²SCAN+rVV10", "program": "The DFT code for the forces and phonopy 4.13 for the dynamical matrices, with our own scripts for the force constants, their interpolation and the sums", "known_error": "In our tests of r²SCAN on insulators without moments, the highest optical frequency at Γ, without any longitudinal shift, was typically 1.3% from the measured one (91 crystals) and the entropy at 298 K 1.2% (62), with nine in ten within about 6 and 4%, but one soft polar mode was 30% too low. Those tests had phonopy's usual interpolation, and not this one, which hasn't been tested against measurement. It's least sure for the softest sound waves, which it can make too stiff or too soft, and so for the displacements, above all in layers, chains or molecules."}, "notes": ["The force constants are from frozen waves at 6 distinct wavevectors, on a superlattice that is at least 12 Å across.", "The LO–TO splitting is from Born charges and ε∞ found by perturbation theory with r²SCAN.", "The optical frequencies at Γ are without the shift of the longitudinal modes.", "The sums over the modes are given whether or not the crystal survives to each temperature, and leave out anharmonicity and thermal expansion.", "An instability between the calculated wavevectors could be missed, as could a weak one to a uniform strain.", "The Debye temperature is that of a Debye spectrum with the same mean frequency, and can lie far from the usual one, which rests on the sound waves.", "Wavevectors q are in the reciprocal axes of the conventional cell.", "The values leave out spin–orbit coupling.", "The remaining notes are on the crystal's structure and ground state.", "The gap in r²SCAN+rVV10 is typically 20 to 30% too narrow, by our tests.", "With spin–orbit coupling a gap in r²SCAN+rVV10 is usually too narrow, so it needn't be nearer the real one than the gap without."], "structure": {"cell": {"a": 13.68, "b": 6.223, "c": 6.215, "beta": 116.54}, "sites": [["Cd", "4c", 0.1208, 0, 0.8609], ["Zn", "4c", 0.12, 0.4766, 0.3829], ["Te", "2a", 0, 0.711, 0], ["Te", "4c", 0.2501, 0.2364, 0.2751], ["Se", "2b", 0, 0.2624, 0.5]], "relaxed_in": "r²SCAN+rVV10", "starting_structure": "a calculated one from the Open Quantum Materials Database"}, "values": {"has_imaginary_modes": false, "highest_frequency_cm-1": 218, "optical_frequencies_at_gamma_cm-1": [42, 42, 56, 57, 67, 68, 135, 135, 139, 140, 146, 148, 154, 156, 171, 172, 172, 177, 178, 195, 203], "highest_longitudinal_frequency_at_gamma_cm-1": 218, "frequencies_at_zone_boundary_cm-1": {"q = (1/2, 1/2, 1/2)": [33, 34, 35, 36, 42, 44, 61, 64, 106, 111, 128, 132, 145, 150, 152, 154, 165, 172, 175, 176, 176, 178, 198, 205], "q = (1, 0, 0)": [35, 37, 39, 42, 45, 47, 51, 53, 86, 93, 143, 144, 148, 148, 150, 153, 162, 172, 175, 176, 179, 183, 198, 211], "q = (1/2, 1/2, 0)": [38, 40, 46, 49, 51, 56, 64, 67, 91, 98, 121, 128, 141, 144, 156, 157, 163, 171, 174, 175, 184, 185, 201, 205], "q = (0, 0, 1/2)": [38, 41, 46, 48, 52, 54, 65, 67, 89, 98, 123, 126, 141, 146, 153, 158, 165, 171, 174, 176, 181, 191, 196, 205], "q = (1, 0, 1/2)": [38, 39, 45, 51, 52, 56, 65, 65, 95, 97, 123, 126, 141, 142, 155, 158, 163, 171, 173, 176, 184, 185, 196, 210]}, "dispersion_cm-1": {"(ζ, 0, 0)": {"ζ = 0": [0, 0, 0, 42, 42, 56, 57, 67, 68, 135, 135, 139, 140, 147, 154, 154, 156, 172, 172, 177, 178, 183, 195, 215], "ζ = 1/4*": [13, 13, 23, 43, 43, 54, 56, 64, 66, 134, 136, 139, 141, 144, 152, 154, 160, 172, 173, 177, 177, 183, 195, 215], "ζ = 1/2*": [24, 24, 41, 43, 44, 51, 54, 59, 61, 124, 139, 139, 144, 146, 151, 154, 162, 172, 174, 177, 178, 182, 196, 213], "ζ = 3/4*": [32, 33, 40, 42, 46, 47, 54, 55, 70, 108, 142, 142, 147, 148, 150, 153, 163, 173, 175, 176, 179, 182, 198, 212], "ζ = 1": [35, 37, 39, 42, 45, 47, 51, 53, 86, 93, 143, 144, 148, 148, 150, 153, 162, 172, 175, 176, 179, 183, 198, 211]}, "(0, ζ, 0)": {"ζ = 0": [0, 0, 0, 42, 42, 56, 57, 67, 68, 135, 136, 139, 141, 146, 149, 155, 158, 171, 172, 174, 178, 185, 203, 209], "ζ = 1/4*": [24, 26, 43, 46, 47, 54, 56, 65, 67, 125, 125, 139, 142, 146, 152, 157, 159, 171, 173, 174, 180, 184, 203, 207], "ζ = 1/2*": [36, 41, 41, 46, 56, 60, 63, 65, 86, 110, 111, 135, 138, 144, 156, 158, 164, 171, 174, 175, 183, 184, 202, 204], "ζ = 3/4*": [38, 41, 42, 45, 50, 54, 54, 58, 92, 98, 123, 139, 142, 147, 154, 158, 166, 172, 175, 176, 181, 183, 198, 207], "ζ = 1": [35, 37, 39, 42, 45, 47, 51, 53, 86, 93, 143, 144, 148, 148, 150, 153, 162, 172, 175, 176, 179, 183, 198, 211]}, "(0, 0, ζ)": {"ζ = 0": [0, 0, 0, 42, 42, 56, 57, 67, 68, 135, 135, 140, 141, 146, 149, 154, 156, 172, 172, 177, 178, 195, 197, 205], "ζ = 1/8*": [12, 16, 25, 43, 44, 54, 56, 66, 67, 129, 133, 139, 144, 146, 150, 154, 157, 171, 173, 176, 179, 195, 196, 205], "ζ = 1/4*": [23, 30, 45, 46, 49, 53, 56, 64, 67, 121, 129, 133, 144, 145, 154, 157, 159, 171, 174, 176, 179, 194, 195, 205], "ζ = 3/8*": [32, 40, 44, 47, 53, 55, 63, 67, 74, 110, 125, 128, 142, 146, 153, 158, 163, 171, 174, 176, 180, 192, 195, 205], "ζ = 1/2": [38, 41, 46, 48, 52, 54, 65, 67, 89, 98, 123, 126, 141, 146, 153, 158, 165, 171, 174, 176, 181, 191, 196, 205]}}, "density_of_states": {"bin_width_cm-1": 20, "percent_of_modes": [0, 8, 20, 6, 2, 5, 8, 17, 19, 9, 5]}, "mean_frequency_cm-1": 120, "mean_frequency_by_element_cm-1": {"Cd": 97, "Zn": 138, "Te": 113, "Se": 150}, "debye_temperature_of_the_mean_frequency_K": 231, "widest_gap_cm-1": 0, "zero_point_energy_meV_per_atom": 22.3, "vibrational_free_energy_meV_per_atom": {"50 K": 21, "100 K": 14, "200 K": -14, "298 K": -53, "600 K": -217, "1000 K": -495}, "vibrational_entropy_J_per_K_mol_atoms": {"50 K": 8.1, "100 K": 18.7, "200 K": 33.5, "298 K": 43.0, "600 K": 60.1, "1000 K": 72.8}, "isochoric_heat_capacity_J_per_K_mol_atoms": {"50 K": 11.3, "100 K": 19.0, "200 K": 23.2, "298 K": 24.1, "600 K": 24.7, "1000 K": 24.9}, "isochoric_specific_heat_at_298_K_J_per_g_K": 0.236, "mean_on_site_force_constant_N_per_m": {"Cd": 81, "Zn": 87, "Te": 118, "Se": 120}, "rms_displacement_along_one_axis_at_298_K_Å": {"Cd": 0.141, "Zn": 0.131, "Te": 0.117, "Se": 0.115}, "rms_displacement_along_one_axis_at_0_K_Å": {"Cd": 0.047, "Zn": 0.051, "Te": 0.041, "Se": 0.044}, "rms_displacement_by_axis_at_298_K_Å": {"Cd": {"a": 0.145, "b": 0.139, "c": 0.139}, "Zn": {"a": 0.128, "b": 0.132, "c": 0.132}, "Te": {"a": 0.119, "b": 0.116, "c": 0.116}, "Se": {"a": 0.11, "b": 0.115, "c": 0.115}}}, "ground_state": {"method": "r²SCAN+rVV10", "program": "dft", "energy_above_hull_meV_per_atom": 23, "magnetic_order": "none"}, "notes_on_the_results": {"notes": ["For the interpolation, each force constant, apart from the dipoles' part, which is summed by Ewald's method, is shared among its pair's periodic images, with weights that fall as the seventh power of their distance, and the shares are then adjusted to meet Born and Huang's conditions of rotational invariance and zero stress. That leaves the modes at the superlattice's own wavevectors as they were calculated.", "The zone's boundary is listed only where a wave doubles the cell. The softest mode there has 47% of its kinetic energy on Te and 45% on Cd.", "The spectrum has no gap wider than 6 cm⁻¹.", "The dispersion's lines are in the reciprocal axes of the conventional cell, and run from Γ up to the wave that doubles the primitive cell. A point with * is interpolated, which is least sure for the lowest branches, and can make a real mode imaginary, or an imaginary one real. At ζ = 0 the longitudinal modes have their shift for that direction."]}, "run_times": {"this_property": ["r²SCAN+rVV10 single point (8 atoms, 128 k-points): 29 s on 4 vCPUs (AMD EPYC).", "r²SCAN+rVV10 single point, 113 runs: from 10 s (8 atoms, 128 k-points) to 76 s (16 atoms, 64 k-points) on 16 vCPUs (AMD EPYC), summing to 52 min.", "r²SCAN DFPT permittivity and Born charges with their ground state (8 atoms, 96 k-points, 320-point k-mesh for the density and further k-points of its own for the field's response): 99 s on 16 vCPUs (AMD EPYC).", "phonopy, phonon spectrum and thermal properties from given force constants (8 atoms): 3 s on 4 vCPUs (AMD EPYC).", "phonopy, phonon spectrum and thermal properties from given force constants (8 atoms): 15 s on 1 vCPU (Intel Xeon).", "phonopy, phonon density of states from given force constants (8 atoms): 6 s on 1 vCPU (Intel Xeon).", "phonopy, phonon dispersion from given force constants (8 atoms): 1 s on 1 vCPU (Intel Xeon).", "Together these used 14 vCPU-hours."]}}